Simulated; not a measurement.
{"formula": "MnRh2Te2Se2", "space_group": "C2/m", "property": "lattice thermal conductivity", "of": {"temperature_K": 600}, "method": {"name": "the phonons' Boltzmann equation with three-phonon, four-phonon and isotope scattering but none by electrons or spins, and wave-like tunnelling between branches, on forces from r²SCAN", "program": "The DFT code, phono3py 4.13 and FourPhonon 1.3, with our own scripts for the force constants", "known_error": "In our test of r²SCAN near 300 K on 7 crystals with such strongly damped phonons, it was typically a factor of 1.4 from the measured value, and mostly too low. None of those was a metal or a magnet, or held hydrogen."}, "notes": ["The crystal is taken as perfectly ordered, and any mixing of its elements on one kind of site, as in a solid solution, would usually lower the conductivity, and greatly if their masses differ widely.", "The conductivity is a mean over directions, for the perfect lattice as it is at 0 K, whether or not that survives to this temperature.", "The force constants were fitted to the forces in 100 randomly displaced supercells, without the long-range forces of Born charges, which need a gap.", "In r²SCAN the crystal has no gap, or one of under 0.1 eV. Heat that electrons carry, which is most of a good metal's, is left out, and so is their scattering of phonons. In our test, InAs, InSb and black phosphorus, whose calculated gaps are under 0.1 eV, came within 13% of their measured conductivities. Cu, TiC and θ-TaN came within 15% of the lattice's part in published calculations that have that scattering, but W was 4 times as high. Al was about 2 to 3.5 times as high as published even without it. TiN, HfN, TaC and NbC, which were checked for their high values, were 4 to 9 times as high as published lattice parts.", "The strongest bonds set the cubic forces' share, which says little of a loosely held atom.", "The carriers' medians are weighted by the heat that each mode carries, and that of the free path needn't be the product of the other two. These medians follow whichever modes still carry the heat, so more scattering can raise them.", "The carriers' speed along a direction is only its part that way, and the figures that name no direction are of the mean.", "Branches are counted from the lowest at each wavevector.", "The phonons' mesh has 1,530 wavevectors, and a listed mode's share of the heat is that of all its equivalent wavevectors together. The modes nearest Γ also stand for the longer waves that the mesh misses, so their shares, and those of the lowest frequencies, depend on the mesh.", "Tunnelling between branches is in the conductivity, and is left out of the shares of the heat and of the medians.", "The heat capacity and the diffusivity too are the vibrations' alone.", "The supercells' electrons are smeared by 0.2 eV, which weakens any anomaly that comes from the Fermi surface.", "Wavevectors q are in the reciprocal axes of the conventional cell.", "The values leave out spin–orbit coupling.", "The remaining notes are on the crystal's structure and ground state.", "r²SCAN can give a metal moments that are too large, or that the real one lacks, and can choose the wrong order."], "caution": "Some of these results are doubtful; see the notes after them.", "values": {"conductivity_W_per_m_K": 1.6, "conductivity_by_axis_W_per_m_K": {"a": 1.1, "b": 2.3, "c": 1.8}, "principal_conductivities_W_per_m_K": [0.77, 1.8, 2.3], "isotopically_pure_conductivity_W_per_m_K": 1.6, "conductivity_in_100_nm_grains_W_per_m_K": 1.4, "conductivity_by_axis_within_one_100_nm_grain_W_per_m_K": {"a": 0.94, "b": 2.0, "c": 1.5}, "frequency_below_which_heat_is_carried_in_100_nm_grains_cm-1": {"50%": 58, "90%": 114}, "percent_of_heat_by_the_lowest_three_branches_in_100_nm_grains": 70, "lattice_thermal_diffusivity_mm2_per_s": 0.85, "isochoric_heat_capacity_MJ_per_m3_K": 1.89, "heat_carriers": {"median_free_path_nm": 8.0, "median_speed_km_per_s": 2.0, "median_lifetime_ps": 3.7, "percent_of_heat_capacity_that_carries_half_the_heat": 2.1}, "heat_carriers_along_the_best_direction": {"median_speed_km_per_s": 1.7, "median_lifetime_ps": 3.2, "percent_of_heat_capacity_that_carries_half_the_heat": 1.8}, "heat_carriers_along_the_worst_direction": {"median_speed_km_per_s": 1.0, "median_lifetime_ps": 4.4, "percent_of_heat_capacity_that_carries_half_the_heat": 0.82}, "frequency_below_which_heat_is_carried_cm-1": {"50%": 52, "90%": 108}, "percent_of_heat_by_frequency_cm-1": {"0 to 20": 10, "20 to 40": 25, "40 to 60": 22, "60 to 80": 19, "80 to 100": 11, "100 to 120": 5, "120 to 140": 2, "140 to 160": 2, "over 160": 4}, "percent_of_heat_by_branch": {"1": 18, "2": 27, "3": 29, "4": 9, "5": 5, "6": 2, "7 to 21": 10}, "modes_that_carry_the_most_heat": [{"branch": 3, "at": "q = (0, 1/17, 0)", "equivalent_wavevectors": 2, "frequency_cm-1": 22, "speed_km_per_s": 4.2, "lifetime_ps": 37, "percent_of_heat": 2.8}, {"branch": 3, "at": "q = (0, 1/17, 1/9)", "equivalent_wavevectors": 4, "frequency_cm-1": 33, "speed_km_per_s": 4.1, "lifetime_ps": 12, "percent_of_heat": 1.6}, {"branch": 3, "at": "q = (1/5, 1/17, −1/9)", "equivalent_wavevectors": 4, "frequency_cm-1": 32, "speed_km_per_s": 4.0, "lifetime_ps": 12, "percent_of_heat": 1.6}, {"branch": 3, "at": "q = (1/5, 0, −1/9)", "equivalent_wavevectors": 2, "frequency_cm-1": 27, "speed_km_per_s": 4.3, "lifetime_ps": 16, "percent_of_heat": 1.4}, {"branch": 3, "at": "q = (1/5, 0, 0)", "equivalent_wavevectors": 2, "frequency_cm-1": 18, "speed_km_per_s": 3.1, "lifetime_ps": 25, "percent_of_heat": 1.1}, {"branch": 3, "at": "q = (0, 0, 1/9)", "equivalent_wavevectors": 2, "frequency_cm-1": 24, "speed_km_per_s": 4.0, "lifetime_ps": 14, "percent_of_heat": 1.1}, {"branch": 2, "at": "q = (0, 1/17, 1/9)", "equivalent_wavevectors": 4, "frequency_cm-1": 18, "speed_km_per_s": 2.5, "lifetime_ps": 21, "percent_of_heat": 1.1}, {"branch": 2, "at": "q = (1/5, 1/17, −1/9)", "equivalent_wavevectors": 4, "frequency_cm-1": 20, "speed_km_per_s": 2.5, "lifetime_ps": 20, "percent_of_heat": 1.0}], "heat_capacity_weighted_anharmonic_linewidth_percent_of_frequency": 4.2, "cubic_forces_at_classical_thermal_displacements_percent_of_harmonic": 27, "four_phonon_percent_of_heat_carrying_phonons_scattering": 11, "tunnelling_percent_of_conductivity": 11}, "structure": {"cell": {"a": 12.92, "b": 3.854, "c": 6.927, "beta": 118.65}, "sites": [["Mn", "2a", 0, 0, 0], ["Rh", "4i", 0.248, 0, 0.2476], ["Te", "4i", 0.1355, 0, 0.4819], ["Se", "4i", 0.3663, 0, 0.0315]], "relaxed_in": "r²SCAN", "starting_structure": "a calculated one from the Open Quantum Materials Database"}, "ground_state": {"method": "r²SCAN", "program": "dft", "energy_above_hull_meV_per_atom": 46, "magnetic_order": "antiferromagnetic"}, "notes_on_the_results": {"notes": ["The direction of the lowest principal value lies 6° from the normal to b and c.", "The forces are those of the antiferromagnetic state that was calculated, at 0 K. Its spins then have less symmetry than the crystal, so the fit averages the force constants over their domains, and misses the harmonic forces by 1.4%. Heat that the spins carry is left out, and so is their scattering of phonons. That scattering would lower the lattice's part, above all where the spins are disordered.", "The conductivity would be 13% higher without four-phonon scattering, and unchanged in the relaxation-time approximation.", "Our own correction for the longest sound waves, which phono3py's mesh samples poorly, gives 7% of the conductivity.", "The grains' walls are taken to scatter every phonon. The conductivity in grains includes 0.18 W/(m K) of tunnelling, which was calculated again with the walls' scattering added to the modes' widths. The values by axis within one grain include tunnelling.", "Tunnelling isn't calculated again for the mean values without four-phonon scattering and with one isotope of each element, but is held at 0.18 W/(m K).", "By the fitted force constants, the lowest optical mode at Γ is 78 cm⁻¹, with 39% of its kinetic energy on Te, 34% on Rh and 27% on Se; and the lowest mode of the waves that double the cell, at the zone-boundary point q = (1, 0, 0), is 37 cm⁻¹, moving the atoms mostly along b, with 49% of its kinetic energy on Te, 39% on Rh and 12% on Se. Under 40 cm⁻¹ the fit can be off by tens of cm⁻¹, and can hide a weak instability. A mode can be low because its atoms are heavy, so these shares needn't show which atom is held most loosely.", "At 600 K its phonons are strongly damped. Heat then also shifts their frequencies, which is left out, and can change the value by a third or more.", "A separate calculation of its harmonic spectrum, by frozen waves, found no imaginary mode at its own wavevectors.", "The remaining notes are on the crystal's structure and ground state.", "The ground state's bands, in r²SCAN, touch or overlap only slightly, and that functional can close a real gap."]}, "run_times": {"this_property": ["Drawing of randomly displaced supercells: 1 s on 4 vCPUs (AMD EPYC).", "r²SCAN single point, 104 runs (spin-polarised): from 47 s (42 atoms, 18 k-points) to 3.5 min (70 atoms, 36 k-points) on 16 vCPUs (AMD EPYC), summing to 3.2 h.", "phono3py and FourPhonon, phonon Boltzmann transport with three-phonon scattering and randomly sampled four-phonon processes, after a fit of force constants to given forces (7 atoms, 1,530 three-phonon q-points): 6.2 min on 16 vCPUs (AMD EPYC).", "Together these used 53 vCPU-hours."]}}